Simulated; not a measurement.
{"formula": "Pt2Sb", "space_group": "Aea2", "property": "optical response and colour of a metal", "method": {"name": "r²SCAN", "program": "dft", "known_error": "In our tests on 21 metals, its reflectance near 633 nm missed the measured one by 4 percentage points in the median, but by 19 to 28 in copper, TiN and AuAl₂, and in an earlier test by 38 in VN."}, "notes": ["The spectrum is that of independent particles, without local fields or spin–orbit coupling. The free electrons' damping isn't calculated, but taken as 0.1 eV. The transitions between bands are smeared by 0.1 eV, and their lifetimes, which would smooth peaks and dips, are left out.", "A reflectance is a flat surface's at normal incidence, and the colour is that of its mirror reflection in daylight. They and ε are means over polarisations. The film is free-standing and has that mean ε, and the sunlight is AM1.5G. The sphere is far smaller than the wavelength, and a value for a range is a mean over photon energy.", "The lowest plasmon is taken as the first energy at which ε₁ rises through zero with an ε₂ under 2, or under 5 if that zero is sharp. The strongest peak of energy loss can lie far higher. Over 8 eV ε₁ often grazes zero, so the plasmon can be many eV wide, and another zero could have counted. Its energy hasn't been tested against measurement."], "structure": {"cell": {"a": 6.198, "b": 12.727, "c": 5.738}, "sites": [["Pt", "8b", 0.0999, 0.1274, 0], ["Pt", "8b", 0.2106, 0.4564, 0.2084], ["Sb", "8b", 0.0072, 0.3281, 0.9344]], "relaxed_in": "r²SCAN", "starting_structure": "a guess, made by putting other elements into another crystal's structure, and relaxing or resizing it with learned potentials"}, "values": {"unscreened_plasma_energy_of_free_electrons_eV": 3.12, "least_unscreened_plasma_energy_over_polarisations_eV": 2.74, "polarisation_of_plasmon_and_onset": "along a", "lowest_plasmon_eV": 14.51, "interband_onset_eV": null, "reflectance_percent": {"450 nm": 56, "550 nm": 58, "633 nm": 59, "650 nm": 59}, "permittivity_at_633_nm": {"ε1": -1.3, "ε2": 27}, "interband_ε2": {"0.5 eV": 84, "0.75 eV": 53, "1 eV": 40, "1.25 eV": 35, "1.5 eV": 31, "2 eV": 27, "3 eV": 15, "5 eV": 8.5}, "plasmonic_quality_−ε1/ε2_at_633_nm": 0.05, "colour_CIELAB": {"L*": 81, "a*": 0, "b*": 2, "C*": 2}, "sunlight_absorbed_by_an_opaque_piece_percent": 39, "daylight_through_a_10_nm_film_percent": 18, "width_of_hyperbolic_range_eV": 0.0, "absorption_of_a_small_sphere_in_water_um2_per_um3": {"400 to 700 nm": 13, "700 to 1350 nm": 4.3}, "mean_interband_ε2_from_800_to_2500_nm": 45}, "ground_state": {"method": "r²SCAN", "program": "dft", "energy_above_hull_meV_per_atom": 5, "magnetic_order": "none"}, "notes_on_the_results": {"notes": ["The free electrons' plasma energy is 3.12 eV (3.8 along a, 2.8 along b and 2.7 along c). The plasmon is given for light polarised along a, where the crystal conducts best. That polarisation's ε₁ first rises through zero at 1.65 eV, but with an ε₂ of 24 that is too damped to count as a plasmon. The lowest zero that is sharp, or has little loss, is the plasmon at 14.51 eV.", "For light polarised along a, the ε₂ of the transitions between bands is already over 1 at 0.3 eV, the lowest energy that is looked at, so no onset is given. A clear window, in which it stays under 1 just above the plasmon, is looked for only where the plasmon lies under 5 eV.", "At 633 nm, depending on the polarisation, it reflects 58% along a, 58% along b and 62% along c, a contrast of 5 points by the unrounded values.", "The absorption of a small sphere of it in water has no strong, clear peak between 0.5 and 5 eV, but rises to 57 μm² per μm³ by 5 eV. The sphere's plasmon needs ε₁ near −3.5 and a small ε₂.", "From 0.67 eV to 1.64 eV, ε₁ is negative for one polarisation and positive for another, and that is the widest of several such stretches. But to count as hyperbolic it has to be larger in size than ε₂ in both, and no such range is 0.05 eV wide. Within that stretch it comes nearest at 1.08 eV, where ε is −14 + 39i along a, 1.8 + 34i along b and 13 + 43i along c."]}, "run_times": {"this_property": ["r²SCAN single point with independent-particle optics (12 atoms, 300 k-points, 209 bands, k·p interpolation between the k-points): 4.4 min on 4 vCPUs (AMD EPYC)."]}}